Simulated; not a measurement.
{"formula": "GdAg2", "space_group": "I4/mmm", "property": "relaxed structure and ground state", "method": {"name": "r²SCAN+rVV10", "program": "dft", "in_general": "The crystal is relaxed with density functional theory in a plane-wave PAW code, using r²SCAN+rVV10, with spin. That is r²SCAN, a meta-GGA functional, with the nonlocal rVV10 term for dispersion forces. DFT starts from a learned potential's guess (PET-MAD or PET-OMat) where that lies near the starting structure, and from the starting structure too where the guess goes far. A few collinear magnetic orders are tried wherever a moment survives, and the relaxation keeps the starting symmetry unless such an order lowers it. All this is at 0 K, for perfectly ordered crystals, without zero-point energy, spin–orbit coupling or a Hubbard U."}, "values": {"volume_Å3_per_atom": 21.33, "density_g_per_cm3": 9.68, "formation_energy_eV_per_atom": -0.248, "cohesive_energy_eV_per_atom": 3.79, "band_gap_eV": 0.0, "magnetic_order": "antiferromagnetic", "net_spin_moment_μB_per_formula_unit": 0.0, "largest_atomic_spin_moment_μB": 7.14}, "structure": {"cell": {"a": 3.717, "c": 9.263}, "sites": [["Gd", "2a", 0, 0, 0], ["Ag", "4e", 0, 0, 0.3273]], "relaxed_in": "r²SCAN+rVV10", "starting_structure": "a measured one from the Crystallography Open Database", "before_relaxation": {"space_group": "I4/mmm", "cell": {"a": 3.743, "c": 9.352}, "sites": [["Gd", "2a", 0, 0, 0], ["Ag", "4e", 0, 0, 0.327]]}}, "measured": ["Measured at an unlisted temperature: a = 3.743 Å and c = 9.352 Å (Gignoux et al., Journal of Magnetism and Magnetic Materials, 1991; COD 1509804). The relaxed volume is 2.3% smaller. In the measured cell, the relaxed fractional coordinates put every atom within 0.01 Å of its measured place."], "notes_on_the_results": {"notes": ["Relaxed GdAg₂: space group I4/mmm, 3 atoms in the primitive cell, 21.33 Å³ per atom, 9.68 g/cm³", "Neighbours: Gd has 10 Ag (2 at 3.03 and 8 at 3.08 Å) and 4 Gd at 3.72 Å. Ag has 5 Ag (4 at 2.99 and 1 at 3.20 Å) and 5 Gd (1 at 3.03 and 4 at 3.08 Å).", "Formation energy: −0.248 eV per atom, from ferromagnetic hcp Gd (space group P6_3/mmc) and fcc Ag (space group Fm-3m).", "Magnetism: antiferromagnetic, with no net moment. Spins are opposed in all of the Gd–Gd pairs at 3.72 Å and in none at 5.26 Å. The spins form alternating (110) layers, 2.6 Å apart. The moments within atomic spheres, whose radii are about 0.4 of each atom's shortest bond and so grow with it, are Gd ±7.14 μB.", "This is the lowest state found from five collinear starts. On the structure relaxed from parallel spins, rougher runs with fewer k-points give the states these energies in meV per Gd, by the share of Gd–Gd pairs that are opposed: this order (all at 3.71 Å and half at 5.34 Å), −16.8; half at 3.71 Å and 1/4 at 5.34 Å, −9.0; half at 3.71 Å and half at 5.34 Å, −8.6; none at 3.71 Å and all at 5.34 Å, −5.3; parallel, 0. With each relaxed and with the full k-points, this state lies 13.8 meV per Gd below parallel spins.", "Band gap (r²SCAN+rVV10): none, so it is a metal. The density of states at the Fermi level, averaged over about 0.1 eV, is 0.36 per eV per atom."]}, "run_times": {"this_calculation": ["r²SCAN+rVV10 single point, 5 runs (spin-polarised): from 4 s (3 atoms, 147 k-points) to 17 s (6 atoms, 256 k-points, light settings) on 4 vCPUs (AMD EPYC), summing to 45 s.", "r²SCAN+rVV10 single point, 3 runs (spin-polarised): from 7 s (6 atoms, 288 k-points, light settings) to 18 s (6 atoms, 1,944 k-points) on 16 vCPUs, summing to 34 s.", "r²SCAN+rVV10 relaxation (3 atoms, 576 k-points, spin-polarised, 5 steps): 9 s on 4 vCPUs (AMD EPYC).", "r²SCAN+rVV10 relaxation, 2 runs (spin-polarised): 11 s (3 atoms, 3,888 k-points, 5 steps) and 19 s (6 atoms, 1,944 k-points, 4 steps) on 16 vCPUs (AMD EPYC).", "r²SCAN+rVV10 single point with band energies (6 atoms, 1,944 k-points, bands at 268 k-points, spin-polarised): 34 s on 16 vCPUs (Intel Xeon).", "Together these used 30 vCPU-minutes."]}}